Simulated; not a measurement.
{"formula": "Ba2PdH2S10O34", "space_group": "P-1", "property": "spin–orbit splittings at the band edges", "method": {"name": "r²SCAN with spin–orbit coupling", "program": "dft", "known_error": "In our tests on 11 semiconductors with no atom heavier than tellurium, r²SCAN's split-off energies were typically 5% under the measured ones (in Carrier and Wei, arXiv:cond-mat/0403409), while its gaps are usually too narrow, and its spin splittings have had only one test against measurement (Sakano et al., arXiv:1205.3005)."}, "notes": ["The bands, and so the gap, were made self-consistent with spin–orbit coupling, with no atom moved.", "The crystal has an inversion, which with time reversal keeps every level twofold, so no band's spins are split.", "Coordinates of k are in the reciprocal axes of the conventional cell.", "The remaining notes are on the crystal's structure and ground state.", "In our tests on compounds of Rh, Ir, Pd, Pt or Au with oxygen or a halogen, the gap in r²SCAN was typically 30 to 50% narrower than HSE06's, which may itself be too wide."], "values": {"r²SCAN_gap_without_the_coupling_eV": 2.08, "r²SCAN_gap_with_the_coupling_eV": 2.05, "valence_top_at": "Γ", "conduction_bottom_at": "zone-boundary point k = (0.5, −0.5, 0)", "valence_spin_splitting_meV": 0, "valence_spin_splitting_coefficient_α_eV_Å": 0, "conduction_spin_splitting_meV": 0, "conduction_spin_splitting_coefficient_α_eV_Å": 0}, "structure": {"cell": {"a": 8.954, "b": 9.35, "c": 9.476, "alpha": 119.78, "beta": 97.33, "gamma": 92.14}, "sites": [["Ba", "2i", 0.2616, 0.2847, 0.587], ["Pd", "1a", 0, 0, 0], ["H", "2i", 0.4221, 0.0933, 0.9388], ["S", "2i", 0.0737, 0.8285, 0.2077], ["S", "2i", 0.1341, 0.7428, 0.708], ["S", "2i", 0.3012, 0.5944, 0.0974], ["S", "2i", 0.3536, 0.3802, 0.2299], ["S", "2i", 0.387, 0.9244, 0.6774], ["O", "2i", 0.0013, 0.2366, 0.7082], ["O", "2i", 0.019, 0.7792, 0.6149], ["O", "2i", 0.0355, 0.1519, 0.9103], ["O", "2i", 0.128, 0.5775, 0.6798], ["O", "2i", 0.1511, 0.6659, 0.0675], ["O", "2i", 0.1685, 0.8729, 0.8859], ["O", "2i", 0.1945, 0.9603, 0.3006], ["O", "2i", 0.2433, 0.5088, 0.1905], ["O", "2i", 0.265, 0.3552, 0.3334], ["O", "2i", 0.2817, 0.0294, 0.6629], ["O", "2i", 0.295, 0.7566, 0.6442], ["O", "2i", 0.3209, 0.4723, 0.9355], ["O", "2i", 0.3488, 0.2386, 0.068], ["O", "2i", 0.4204, 0.7231, 0.2022], ["O", "2i", 0.4709, 1, 0.8539], ["O", "2i", 0.4942, 0.8623, 0.5688], ["O", "2i", 0.4987, 0.4777, 0.3083]], "relaxed_in": "r²SCAN", "starting_structure": "a calculated one from the Materials Project"}, "ground_state": {"method": "r²SCAN", "program": "dft", "energy_above_hull_meV_per_atom": 0, "magnetic_order": "none"}, "notes_on_the_results": {"notes": ["Without the coupling, neither edge is a threefold level that lies clear of the other bands, so no split-off energy is given."]}, "run_times": {"this_property": ["r²SCAN+SOC single point with band energies (49 atoms, 18 k-points, with a search for the band edges over many further k-points): 64 s on 16 vCPUs (AMD EPYC)."]}}